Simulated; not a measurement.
{"formula": "Ag2(NO3)Br", "space_group": "Pnma", "property": "band gap under pressure", "method": {"name": "r²SCAN, from cells of slightly less and more volume with the shape and atoms relaxed, at 0 K", "program": "dft", "known_error": "In our tests of r²SCAN on nine mostly stiff crystals without moments, the gap's dE/d ln V was on average 1.0 eV from the measured one and its dE/dP 7 meV per GPa, though a soft crystal's error per GPa can be many times that."}, "notes": ["The remaining notes are on the crystal's structure and ground state.", "r²SCAN puts Cu's and Ag's filled d levels too high, so such a compound's gap is typically 0.8 to 1.5 eV too narrow, and can close."], "caution": "Some of these results are doubtful; see the notes after them.", "values": {"gap_slope_with_pressure_meV_per_GPa": -74.5, "gap_slope_with_log_volume_eV": 2.91, "least_direct_gap_slope_with_log_volume_eV": null, "hydrostatic_bulk_modulus_GPa": 39.1}, "structure": {"cell": {"a": 6.734, "b": 5.08, "c": 13.001}, "sites": [["Ag", "4c", 0.1399, 0.25, 0.2486], ["Ag", "4c", 0.2599, 0.25, 0.9733], ["N", "4c", 0.1456, 0.25, 0.6489], ["Br", "4c", 0.3885, 0.25, 0.4105], ["O", "4c", 0.2882, 0.25, 0.7102], ["O", "8d", 0.0719, 0.0363, 0.6178]], "relaxed_in": "r²SCAN", "starting_structure": "a measured one from the Crystallography Open Database"}, "ground_state": {"method": "r²SCAN", "program": "dft", "energy_above_hull_meV_per_atom": 0, "band_gap_eV": 2.07, "magnetic_order": "none"}, "notes_on_the_results": {"notes": ["With 2% less and more volume (steps of 0.02 in ln V), and the shape and atoms relaxed, the pressure changes by +0.82 and −0.74 GPa, which is a bulk modulus of 39.1 GPa. Each 1% of volume changes a by 0.44%, b by 0.15% and c by 0.41%.", "The r²SCAN gap changes by −59 meV when squeezed and by +57 meV when stretched, so dE/d ln V is 2.91 eV and dE/dP is −74.5 meV per GPa.", "The least direct gap changes by +13 meV when squeezed and by −24 meV when stretched. Those make no single slope. The squeezed side alone gives a dE/d ln V of −0.66 eV and the stretched side −1.20, and neither counts as a result.", "Its elastic constants didn't settle whether the structure is mechanically stable, and these results are for it with its symmetry kept."]}, "run_times": {"this_property": ["r²SCAN relaxation in a fixed cell, 8 runs (28 atoms, 80 k-points): from 12 s (1 step) to 67 s (6 steps) on 16 vCPUs, summing to 4.2 min.", "r²SCAN single point with band energies, 3 runs (28 atoms, 24 k-points, bands at 31 k-points): 10 to 26 s each on 16 vCPUs, summing to 50 s.", "Together these used 81 vCPU-minutes."]}}